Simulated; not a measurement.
{"formula": "Ca2MgBiN", "space_group": "P4/mmm", "property": "electric field gradients and quadrupole couplings", "method": {"name": "r²SCAN", "program": "dft", "known_error": "These runs use's own PAW data, which differ from the ground state's."}, "notes": ["Spin–orbit coupling is left out, which can move the gradients at and beside Bi. In our tests it moved some heavy elements' by next to nothing, and Bi's in Bi₂Se₃ by over half."], "caution": "Some of these results are doubtful; see the notes after them.", "structure": {"cell": {"a": 4.936, "c": 4.358}, "sites": [["Ca", "2e", 0, 0.5, 0.5], ["Mg", "1a", 0, 0, 0], ["Bi", "1c", 0.5, 0.5, 0], ["N", "1b", 0, 0, 0.5]], "relaxed_in": "r²SCAN", "starting_structure": "a calculated one from the Alexandria database"}, "values": {"sites": {"Ca": {"Vzz_1e21_V_per_m2": -7.12, "asymmetry": 0.1, "isotope": "43Ca", "quadrupole_coupling_size_MHz": 7.03, "highest_NQR_line_MHz": 1.5}, "Mg": {"Vzz_1e21_V_per_m2": -4.94, "asymmetry": 0.0, "isotope": "25Mg", "quadrupole_coupling_size_MHz": 23.8, "highest_NQR_line_MHz": 7.13}, "Bi": {"Vzz_1e21_V_per_m2": -37.3, "asymmetry": 0.0, "Vzz_axis": "along c", "isotope": "209Bi", "quadrupole_coupling_size_MHz": 380, "highest_NQR_line_MHz": 63.4}, "N": {"Vzz_1e21_V_per_m2": 3.64, "asymmetry": 0.0, "isotope": "14N", "quadrupole_coupling_size_MHz": 1.8, "highest_NQR_line_MHz": 1.35}}}, "ground_state": {"method": "r²SCAN", "program": "dft", "energy_above_hull_meV_per_atom": 43, "magnetic_order": "none"}, "notes_on_the_results": {"notes": ["The gradients are for atoms at rest. Vzz is the tensor's principal value of largest size. A coupling is the size of eQVzz/h, for the isotope's tabulated quadrupole moment Q (Stone, IAEA, INDC(NDS)-0833, 2021, and for Bi arXiv:2503.19488).", "By Löwdin's projections in the DFT code, Bi's p orbital along the axis of Vzz holds 1.44 electrons, and the two across it 1.43 each on average. These counts move charge from anions to cations, so they compare only between sites with like neighbours, and to about 0.03 electron. In our tests an imbalance of under 0.2 electron followed the gradient poorly.", "At Ca, Mg and N, a coarser mesh of k-points may change the gradient by up to a quarter, or by 0.04 × 10²¹ V/m² where it is small.", "The remaining notes are on the crystal's structure and ground state.", "The ground state's bands, in r²SCAN, touch or overlap only slightly, and that functional can close a real gap."]}, "run_times": {"this_property": ["r²SCAN single point with electric field gradients (5 atoms, 3,718 k-points): 54 s on 4 vCPUs (Intel Xeon).", "r²SCAN single point with electric field gradients on a coarser k-mesh as a check (5 atoms, 1,620 k-points): 24 s on 4 vCPUs (Intel Xeon).", "r²SCAN single point (5 atoms, 360 k-points): 8 s on 4 vCPUs (AMD EPYC).", "Together these used 5.7 vCPU-minutes."]}}